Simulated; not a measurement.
{"formula": "Bi2W2O9", "space_group": "Pbcn", "property": "vacancy", "of": {"defect": "W vacancy", "charge": 0}, "method": {"name": "r²SCAN supercell, relaxed in a fixed cell", "program": "dft", "known_error": "In 25 pure metals the vacancy's energy was 0.3 eV from the measured one on average and up to 1.1 eV off, and five vacancies other than O's in compounds with a gap were 0.2 to 1.1 eV too low; no alloy or metallic compound was checked, and of magnetic compounds only two oxides, whose O vacancies were 0.3 and 0.9 eV too high."}, "notes": ["It is in a supercell of 208 atoms that repeats every 10.9 Å.", "In the compound the chemical potential of W is at most its element's, and wherever it is lower, the vacancy costs less by as much.", "Only the neutral defect was calculated, though in a crystal with a gap a charged one may cost less.", "The values leave out spin–orbit coupling."], "caution": "Some of these results are doubtful; see the notes after them.", "values": {"formation_energy_with_its_atom_put_in_its_element_eV": 13.29, "element_as": "bcc W (space group Im-3m)", "change_of_net_moment_muB": 0.0}, "structure": {"cell": {"a": 23.836, "b": 5.436, "c": 5.458}, "sites": [["Bi", "8d", 0.1963, 0.2282, 0.1342], ["W", "8d", 0.0764, 0.2543, 0.6666], ["O", "4c", 0, 0.6911, 0.25], ["O", "8d", 0.0655, 0.0424, 0.4254], ["O", "8d", 0.0879, 0.4694, 0.9937], ["O", "8d", 0.1515, 0.1809, 0.7268], ["O", "8d", 0.2498, 0.012, 0.4141]], "relaxed_in": "r²SCAN", "starting_structure": "a measured one from the Crystallography Open Database"}, "ground_state": {"method": "r²SCAN", "program": "dft", "energy_above_hull_meV_per_atom": 0, "magnetic_order": "none"}, "notes_on_the_results": {"notes": ["Those differ slightly, which adds to the error of any difference between the runs, and can by itself fail a check.", "A magnetic order or a slight distortion makes its W atoms unlike, and this is the cheapest that was calculated. With no atom moved, it would take 22.49 eV in a run without spin, and perhaps far less with spin.", "Relaxing moves the nearest atoms: 4 O by between 0.98 Å inwards and 0.12 Å outwards. That counts only the distance from the site, and the whole move is up to 2.21 Å. The distances that shorten by 0.4 Å or more, to under 3.6 Å, are 1 O–O from 2.73 to 1.33 Å, 2 O–O from 2.76 to 1.48 Å, 1 O–W from 4.21 to 2.98 Å, 1 O–W from 4.69 to 3.10 Å, 1 O–W from 4.08 to 3.42 Å, 1 O–W from 4.26 to 3.57 Å and 7 more, which may include new bonds.", "The crystal's gap in r²SCAN is 2.82 eV, and the vacancy leaves no level deep in it, and no free electrons or holes. Its filled levels lie up to about 0.3 eV above the valence band.", "A learned potential (PET-OMat) gave DFT its first guesses. It also pushed the atoms around this vacancy to look for other minima, and the lowest that it reached in that way led DFT to the form that counts. Such a search can miss a still lower one. 20 further starting structures for DFT had a new bond or two between the vacancy's anions, or one anion moved into the empty site. Those gave no clearly lower form. Also relaxed: another W from a pushed guess, at the same energy (its largest move is O's 2.20 Å and its shortest new contact is O–O at 1.33 Å); W from a starting structure with an anion in the empty site, 0.86 eV higher (its largest move is O's 1.58 Å, its shortest new contact is O–O at 1.25 Å and its highest filled level lies about 0.3 eV above the valence band); another W from a starting structure with an anion in the empty site, 0.86 eV higher (its largest move is O's 1.58 Å, its shortest new contact is O–O at 1.25 Å and its highest filled level lies about 0.3 eV above the valence band); W from a starting structure with an anion in the empty site, 0.95 eV higher; another W from a starting structure with an anion in the empty site, 0.95 eV higher; W from a starting structure with bonded anions, 1.15 eV higher; another W from a starting structure with bonded anions, 1.15 eV higher; W from a starting structure with an anion in the empty site, 1.19 eV higher; another W from a starting structure with an anion in the empty site, 1.19 eV higher; W from a starting structure with bonded anions, 1.34 eV higher; another W from a starting structure with bonded anions, 1.34 eV higher; W from a starting structure with bonded anions, 1.38 eV higher; and 9 more.", "The remaining notes are on the crystal's structure and ground state.", "The crystal's relaxation began in space group Pna2_1 with 52 atoms in the primitive cell, and ended within 0.03 Å of the higher symmetry of space group Pbcn.", "Without spin–orbit coupling, a wide gap in r²SCAN of an oxide of Bi is typically within about 10% of the measured edge of absorption."]}, "run_times": {"this_property": ["Choice of a supercell: 1 s on 16 vCPUs (AMD EPYC).", "The learned potential PET-OMat, relaxations of a supercell with a vacancy (207 atoms, 2 defect positions): 17 min on 16 vCPUs (AMD EPYC).", "r²SCAN relaxation in a fixed cell, 39 runs (3 k-points): from 3.1 min (207 atoms, spin-polarised, 2 steps) to 38 min (207 atoms, spin-polarised, 27 steps) on 16 vCPUs, summing to 7.1 h.", "r²SCAN single point, 53 runs: from 37 s (52 atoms, 48 k-points) to 9.9 min (207 atoms, 3 k-points, spin-polarised) on 16 vCPUs, summing to 4.0 h.", "r²SCAN single point (52 atoms, 12 k-points): 56 s on 4 vCPUs (Intel Xeon).", "r²SCAN single point, 7 runs (207 atoms, 3 k-points, spin-polarised): 13 to 46 min each on 16 vCPUs (Intel Xeon), summing to 2.5 h.", "Together these used 222 vCPU-hours.", "Its runs, timed or not, include those on the perfect crystal, but not any shared ones behind its element's energy."]}}